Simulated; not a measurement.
{"formula": "Ba2GeAs2", "space_group": "P2_1/c", "property": "Seebeck coefficient against doping and temperature", "of": {"carriers": "electrons"}, "method": {"name": "Boltzmann equation at a constant relaxation time, on r²SCAN's bands with spin–orbit coupling and without rVV10", "program": "The DFT code and BoltzTraP2 26.3.1", "known_error": "In our tests on 18 doped crystals with gaps under 1 eV in r²SCAN, it missed 76 measured coefficients by 24 μV/K in the median, and nine in ten by under 100. Our checks add no k-points between the lines that a note describes, so a value can occasionally be off by several times what they show, above all where many bands cross near an edge, as in a supercell."}, "notes": ["Each mass is that of one parabolic band with as many electrons and the same conductivity or Seebeck coefficient. Those are of the electrons alone, and count the undoped crystal's own among them.", "The values without an axis are for grains of all orientations side by side. In so low a symmetry the axes are the conductivity's principal ones, which are found anew at each doping and temperature.", "While one sign of carrier conducts, the coefficient depends on how the relaxation time changes with energy, and not on its length. The second set of values has scattering in proportion to the density of states, which in doped crystals missed measurements by more, nearly always falling short, and sometimes had the wrong sign.", "The highest power factor is sought among the dopings of 10¹⁷ to 10²¹ per cm³ that give the coefficient the carriers' own sign, and leave the Fermi level within 0.5 eV of the gap.", "Doping only moves the Fermi level in the static crystal's bands, which is crude at 10²¹ per cm³. Phonon drag and polarons are left out, and whether the crystal can be so doped or so heated isn't calculated."], "caution": "Some of these results are doubtful; see the notes after them.", "structure": {"cell": {"a": 8.743, "b": 9.69, "c": 7.662, "beta": 106.04}, "sites": [["Ba", "4e", 0.0034, 0.1418, 0.2577], ["Ba", "4e", 0.4824, 0.6625, 0.1022], ["Ge", "4e", 0.3604, 0.0318, 0.9756], ["As", "4e", 0.2363, 0.6003, 0.6637], ["As", "4e", 0.2436, 0.099, 0.6671]], "relaxed_in": "r²SCAN+rVV10", "starting_structure": "a calculated one from the Materials Project"}, "values": {"net_doping_per_cm3": [1e+18, 1e+19, 1e+20, 1e+21], "seebeck_coefficient_microvolt_per_K": {"300 K": [-557, -360, -169, -31], "600 K": [-602, -428, -232, -58], "900 K": [-257, -416, -267, -80]}, "seebeck_coefficient_with_scattering_by_density_of_states_microvolt_per_K": {"300 K": [-522, -325, -142, -17], "600 K": [-558, -399, -205, -28], "900 K": [-194, -378, -238, -46]}, "seebeck_coefficient_by_axis_microvolt_per_K": {"best conducting": {"300 K": [-552, -354, -164, -30], "600 K": [-606, -422, -225, -52], "900 K": [-336, -424, -260, -72]}, "second": {"300 K": [-575, -377, -184, -33], "600 K": [-629, -444, -247, -64], "900 K": [-433, -455, -280, -88]}, "third": {"300 K": [-543, -345, -154, -40], "600 K": [-416, -419, -228, -81], "900 K": [310, -159, -277, -122]}}, "conductivity_over_relaxation_time_1e18_per_ohm_m_s": {"300 K": [0.047, 0.47, 4.6, 34], "600 K": [0.044, 0.42, 4.1, 31], "900 K": [0.18, 0.42, 3.6, 27]}, "conductivity_over_relaxation_time_by_axis_1e18_per_ohm_m_s": {"best conducting": {"300 K": [0.096, 0.95, 9.2, 60], "600 K": [0.085, 0.82, 7.9, 55], "900 K": [0.31, 0.77, 6.7, 48]}, "second": {"300 K": [0.036, 0.37, 3.8, 36], "600 K": [0.039, 0.38, 3.8, 33], "900 K": [0.15, 0.39, 3.5, 30]}, "third": {"300 K": [0.0077, 0.076, 0.71, 4.7], "600 K": [0.0074, 0.062, 0.6, 4.6], "900 K": [0.088, 0.082, 0.54, 4.6]}}, "undoped_seebeck_coefficient_microvolt_per_K": {"300 K": -302, "600 K": -229, "900 K": -195}, "undoped_seebeck_coefficient_with_scattering_by_density_of_states_microvolt_per_K": {"300 K": 336, "600 K": -29, "900 K": -132}, "undoped_seebeck_coefficient_by_axis_microvolt_per_K": {"best conducting": {"300 K": -833, "600 K": -430, "900 K": -287}, "second": {"300 K": -411, "600 K": -453, "900 K": -404}, "third": {"300 K": 934, "600 K": 521, "900 K": 352}}, "undoped_conductivity_over_relaxation_time_1e18_per_ohm_m_s": {"300 K": 5.8e-06, "600 K": 0.011, "900 K": 0.17}, "undoped_conductivity_over_relaxation_time_by_axis_1e18_per_ohm_m_s": {"best conducting": {"300 K": 9e-06, "600 K": 0.017, "900 K": 0.28}, "second": {"300 K": 4.3e-06, "600 K": 0.0081, "900 K": 0.13}, "third": {"300 K": 4.2e-06, "600 K": 0.0071, "900 K": 0.097}}, "undoped_carriers_of_each_sign_per_cm3": {"300 K": 75000000000000.0, "600 K": 1.7e+17, "900 K": 3.1e+18}, "fermi_level_above_the_conduction_band_bottom_eV": {"300 K": [-0.1, -0.04, 0.03, 0.22], "600 K": [-0.26, -0.14, -0.01, 0.21], "900 K": [-0.34, -0.25, -0.07, 0.19]}, "conductivity_mass_in_electron_masses": {"300 K": [0.6, 0.61, 0.62, 0.84], "600 K": [0.67, 0.67, 0.69, 0.91], "900 K": [0.76, 0.76, 0.78, 1.0]}, "seebeck_mass_in_electron_masses": {"300 K": [1.6, 1.6, 1.6, 1.1], "600 K": [1.4, 1.4, 1.4, 0.97], "900 K": [1.2, 1.2, 1.2, 0.93]}, "highest_power_factor_over_relaxation_time_1e10_W_per_m_K2_s": {"300 K": 13, "600 K": 24, "900 K": 31}, "doping_at_that_power_factor_per_cm3": {"300 K": 1e+20, "600 K": 2e+20, "900 K": 3e+20}, "seebeck_coefficient_at_that_power_factor_microvolt_per_K": {"300 K": -160, "600 K": -172, "900 K": -180}, "gap_of_these_bands_eV": 0.67}, "ground_state": {"method": "r²SCAN+rVV10", "program": "dft", "energy_above_hull_meV_per_atom": 0, "magnetic_order": "none"}, "notes_on_the_results": {"notes": ["The undoped crystal's own electrons and holes change the coefficient by 10 μV/K or more up to 10¹⁸ per cm³ at 600 K and up to 10¹⁹ at 900 K, and the second set's often at heavier doping and lower temperature too. Those values hang on the gap, and on giving electrons and holes the same relaxation time. r²SCAN usually makes a gap too narrow. HSE06 gives these bands a gap of 0.91 eV.", "The bands have a gap of 0.67 eV, against a gap of 0.68 eV without spin–orbit coupling.", "Within 0.3 eV of their bottom, the conduction bands have minima at a point near k = (0.1, 0, 0.38) (2 valleys). Here k is in the reciprocal axes of the conventional cell. Valleys with a barrier of under 15 meV between them count as one. Where two bands cross, the interpolation can make the crossing look like a valley.", "The sums count the calculated bands' states within 1.2 eV of the band edges, with BoltzTraP2's limit on the Fermi function's argument (fd._FD_XMAX) set to 60. For the second set, our script finds the mean squared velocity at each energy in bins of 0.005 meV, on up to eight randomly shifted k-meshes.", "BoltzTraP2 interpolated the bands from 997 k-points that symmetry leaves distinct, and misses further points near the edges by about 1 meV. The crystal's lattice planes lie up to 9.7 Å apart, so each k-point near a band edge was put on a line of 12 across the zone, at right angles to those planes. As a check, the sums were repeated with lines of half as many, and with a Fourier series that is smoother from one line to the next, each time with other random shifts. That changes the given tables of Seebeck coefficients and conductivities by 5% or less, with a coefficient's size taken as at least 86 μV/K and at most 500.", "The undoped values hang on the gap, and the coefficient above all on the assumption that electrons and holes have the same relaxation time. At 300 K the two sets disagree even in its sign, so the bands alone don't settle it. At 300 K they hold only for a perfect crystal, since a real one's defects can outnumber so few carriers.", "The remaining notes are on the crystal's structure and ground state.", "At its size, the gap in r²SCAN+rVV10 is typically 20 to 40% too narrow, by our tests, and can be under half the real one."]}, "run_times": {"this_property": ["r²SCAN single point (20 atoms, 16 k-points): 16 s on 4 vCPUs (AMD EPYC).", "r²SCAN single point (20 atoms, 72 k-points): 14 s on 16 vCPUs (AMD EPYC).", "r²SCAN single point with band energies, 3 runs (20 atoms, 40 k-points): from 13 s (bands at 29 k-points) to 34 s (bands at 99 k-points) on 16 vCPUs (AMD EPYC), summing to 62 s.", "r²SCAN+SOC single point with band energies, 5 runs (20 atoms, 36 k-points): from 46 s (bands at 20 k-points) to 2.8 min (bands at 122 k-points) on 16 vCPUs (AMD EPYC), summing to 9.8 min.", "r²SCAN+SOC single point with band energies, 4 runs (20 atoms, 36 k-points): from 2.9 min (bands at 153 k-points) to 7.7 min (bands at 152 k-points) on 16 vCPUs (Intel Xeon), summing to 21 min.", "BoltzTraP2, band interpolation and Boltzmann transport, 3 runs (20 atoms, 16 bands): from 12 s to 29 s (both of those: 997 irreducible k-points) on 4 vCPUs (AMD EPYC), summing to 65 s.", "BoltzTraP2, band interpolation and search for valleys (20 atoms, 16 bands, 393 irreducible k-points): 6 s on 4 vCPUs (AMD EPYC).", "Together these used 8.7 vCPU-hours."]}}